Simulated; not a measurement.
{"material": "amorphous SiO₂/largely crystalline HfO₂ with an oxide layer of 50% Sc and 50% W", "family": "dipole layers between amorphous silica and largely crystalline hafnia", "design": {"dopant": "W", "codopant": "Sc", "share": 50}, "added_cations_1e14_per_cm2": {"Sc": 3.63, "W": 3.63}, "method": "Learned potentials made this structure. NEP89 quenched the two films, and PET-MAD relaxed them, and then, with every mass set to 25 u, melted the middle of the stack at 5000 K, held it at 3200 K for 4.5 ps, cooled it to 1400 K in 9 ps and then to 100 K, and relaxed it. r²SCAN at 500 eV (PAW, Γ point, dipole correction) then relaxed it for up to 12 steps, towards 0.12 eV/Å. Atoms tagged 0 stayed where the potentials put them, and those tagged 2 moved as one body. The undoped stacks' and crystalline oxides' values were calculated beforehand in the DFT code, with the same PAW files. A threshold shift is the vacuum step of a blank, which is the same stack with a layer of HfO₂, less this stack's.", "check_against_measurements": "This method missed its check: for six elements, differences between mean shifts were 0.32 V off, where 0.25 was allowed and predicting no change gives 0.44. That supports a large change's direction, and not its size. The other quantities are unchecked. Measured with Sc alone, in other stacks: −0.05 V for a whole film of its oxide, with fixed charge taken out (Adachi et al., ECS Transactions 11(4), 157, 2007). No measured shift was compared for W.", "limits": "There is no silicon channel, gate metal or fixed charge, and the layer was put at the interface by hand. The potentials have no explicit long-range electrostatics. PET-MAD's energies favour large dipoles more than r²SCAN's do, so it probably exaggerates differences between layers. The slab's free faces can set its gap. The melt's height is fixed by an assumed volume for each oxide, which the added thickness mostly repeats.", "note": "This is one small glass. Its step scatters from glass to glass by 0.6 to 1.2 V, depending on the layer, so only the mean of many is a prediction. A state's shares are as the DFT code divides it among the atoms, and another division would give other shares.", "zero_of_the_shifts": "The blank only adds HfO₂ to HfO₂, which should shift nothing, yet its vacuum step lies 0.26 ± 0.05 V from that of the stack with no layer, for an unknown cause. So the zero of these shifts is unsure by about that much, and those from the blank were mostly more negative than the measured ones. This layer's mean shift is negative from the blank and positive from the stack with no layer, so the calculation doesn't show which way it moves a threshold.", "threshold_shift_of_all_cells_V": {"mean": -0.121, "standard_error": 0.074, "cells": 128, "mean_from_the_stack_with_no_layer": 0.144}, "r2SCAN": {"vacuum_step_hafnia_less_silica_eV": -1.516, "slab_gap_eV": 2.841, "highest_filled_state_shares": {"Si": 0.04, "O": 0.95, "Hf": 0.0, "Sc": 0.01, "W": 0.0}, "lowest_empty_state_shares": {"Si": 0.0, "O": 0.38, "Hf": 0.06, "Sc": 0.01, "W": 0.55}, "threshold_shift_V": 0.275, "largest_force_left_eV_per_angstrom": 0.254, "dopants": {"Sc": {"effective_coordination_number": 4.39, "oxygen_bond_angstrom": 2.034, "share_of_its_oxygens_on_Si": 0.5, "share_of_its_oxygens_on_Hf": 0.38}, "W": {"effective_coordination_number": 4.12, "oxygen_bond_angstrom": 1.81, "share_of_its_oxygens_on_Si": 0.21, "share_of_its_oxygens_on_Hf": 0.53}}, "Si_O_Si_bridges": 41, "oxygens_on_one_Si": 14, "O_O_bonds": 0}, "structure_from_the_learned_potentials": {"cell_angstrom": [10.5, 10.5, 30.0], "elements": "Si Si O O O O Si Si O Si Si Si O O Si O O O O O Si Si Si O Si Si O O Si Si O Si O O O O O Si Si O O O O O O O O O O O Si O Si O O O Si O O O Si O O O O O O O O Si Si O O O O O Hf Hf Hf O O O Hf O O O O O Hf O Hf O Hf O O O O Hf O O Hf O Hf Hf Hf O O Hf Hf O Hf O O O O O Hf O O O O O Hf Hf Hf O Hf O Hf O O O O O O Hf O O O O O Hf O Hf Sc O O Sc O O O Sc O O W O O O O O W O O O Sc O O W W O", "tags": "11101110100010000010101010011111000100001110011001001010010111100110010111211111121212222121212112221222111211222212111221212112221111222222112111111111111111111111111111", "positions_angstrom": [[5.117, 7.799, 17.246], [8.319, 0.827, 9.4], [2.301, 5.738, 9.795], [2.651, 1.291, 7.418], [2.008, 9.284, 13.672], [10.208, 8.334, 11.12], [3.139, 10.018, 12.826], [8.625, 1.405, 6.308], [1.37, 3.548, 10.858], [2.862, 2.906, 7.348], [1.826, 6.92, 8.701], [10.411, 3.842, 6.258], [5.427, 1.684, 12.507], [6.499, 3.457, 7.582], [7.624, 4.631, 7.626], [4.256, 3.054, 6.427], [7.015, 5.874, 6.802], [8.949, 10.359, 5.886], [2.919, 1.128, 12.451], [7.37, 8.236, 5.76], [10.472, 9.944, 11.06], [3.783, 0.12, 7.455], [2.706, 4.2, 10.205], [3.461, 9.398, 6.424], [9.844, 7.008, 11.956], [7.291, 8.768, 8.966], [8.755, 1.414, 7.951], [7.964, 2.132, 13.351], [0.467, 4.29, 11.959], [8.152, 2.826, 11.895], [0.312, 5.803, 11.483], [7.304, 5.391, 10.713], [2.096, 7.242, 5.555], [6.136, 8.044, 8.076], [7.091, 1.838, 5.822], [3.734, 3.056, 13.972], [9.135, 4.276, 7.171], [0.604, 6.722, 6.042], [6.324, 7.329, 6.612], [3.176, 3.6, 8.807], [5.897, 7.876, 18.719], [10.085, 0.122, 12.458], [8.039, 1.897, 10.576], [7.843, 4.937, 9.189], [9.776, 2.42, 5.676], [7.518, 8.29, 10.434], [1.737, 8.299, 9.478], [1.421, 3.504, 6.841], [3.222, 7.095, 7.878], [9.624, 3.48, 12.072], [3.409, 7.758, 6.4], [8.639, 8.682, 8.007], [5.862, 0.433, 13.505], [4.869, 7.239, 5.891], [3.565, 9.192, 11.42], [10.0, 7.893, 5.777], [8.78, 8.806, 6.358], [1.49, 10.41, 10.631], [7.026, 10.352, 9.214], [7.136, 4.046, 11.612], [3.958, 2.383, 12.454], [6.22, 1.046, 15.004], [3.794, 3.579, 11.34], [5.224, 0.85, 7.231], [3.758, 9.966, 8.916], [1.227, 4.374, 13.455], [5.942, 6.233, 10.877], [0.204, 5.249, 5.422], [0.657, 6.54, 7.66], [2.685, 9.481, 10.059], [5.748, 2.313, 6.71], [9.597, 10.487, 9.844], [0.794, 6.017, 20.942], [8.78, 3.996, 19.842], [7.775, 2.462, 24.573], [6.062, 0.619, 18.985], [7.612, 9.4, 19.422], [7.646, 5.651, 19.584], [4.712, 7.702, 20.444], [5.613, 8.984, 16.321], [1.63, 0.417, 19.098], [2.525, 5.967, 24.567], [10.442, 7.78, 20.227], [10.216, 2.465, 24.516], [8.277, 0.593, 20.325], [7.777, 5.961, 24.568], [2.518, 9.466, 24.57], [10.17, 7.718, 22.559], [8.921, 7.714, 24.146], [9.711, 9.435, 18.962], [6.334, 9.462, 23.046], [1.638, 4.422, 18.751], [8.922, 0.711, 24.148], [9.178, 4.447, 15.866], [7.448, 4.209, 22.756], [8.594, 7.204, 15.664], [6.147, 9.326, 20.936], [3.668, 0.714, 24.146], [4.921, 0.712, 22.561], [7.45, 0.71, 22.76], [10.333, 0.679, 20.293], [4.921, 7.712, 22.559], [3.669, 7.715, 24.143], [3.671, 4.214, 24.147], [7.567, 2.293, 19.178], [7.004, 2.246, 17.234], [0.737, 2.438, 20.884], [1.085, 5.967, 23.04], [5.935, 0.375, 16.893], [6.139, 6.04, 20.932], [6.335, 5.961, 23.045], [7.449, 7.714, 22.758], [4.921, 4.213, 22.563], [10.172, 0.714, 22.56], [0.71, 9.469, 21.016], [10.218, 5.966, 24.513], [1.892, 6.182, 17.918], [6.218, 2.362, 20.928], [9.698, 9.555, 15.272], [2.199, 7.718, 22.752], [2.2, 0.717, 22.754], [3.711, 9.45, 19.979], [6.334, 2.46, 23.046], [4.749, 4.198, 20.411], [1.082, 9.467, 23.04], [9.586, 1.655, 18.52], [4.727, 0.804, 20.482], [10.213, 9.467, 24.515], [1.085, 2.466, 23.042], [2.524, 2.466, 24.572], [7.78, 5.925, 17.692], [5.389, 6.366, 16.506], [10.208, 6.165, 18.582], [8.384, 7.552, 20.104], [4.96, 9.462, 24.513], [8.922, 4.211, 24.143], [4.966, 2.462, 24.52], [4.967, 5.966, 24.519], [7.77, 9.463, 24.578], [2.2, 4.216, 22.756], [3.784, 5.968, 19.883], [0.297, 4.243, 20.146], [10.171, 4.212, 22.557], [9.703, 0.106, 17.018], [8.817, 0.245, 13.863], [4.544, 9.985, 13.663], [3.505, 7.8, 17.528], [7.802, 2.83, 15.393], [7.761, 10.042, 17.445], [6.264, 4.148, 19.129], [3.759, 2.482, 20.154], [6.436, 7.85, 11.897], [2.658, 5.009, 16.251], [8.35, 6.348, 11.655], [9.332, 6.042, 16.66], [0.661, 6.72, 16.328], [1.612, 7.995, 18.973], [3.875, 0.092, 17.512], [1.564, 2.623, 15.593], [10.118, 7.304, 13.496], [5.54, 5.831, 14.746], [9.156, 1.441, 15.643], [3.942, 5.648, 14.074], [1.259, 9.666, 16.846], [0.637, 8.336, 14.767], [6.368, 4.279, 14.784], [7.053, 9.955, 13.006], [2.354, 3.921, 14.837], [2.471, 9.654, 18.204], [6.393, 7.019, 13.777]]}, "structure_after_r2SCAN": {"cell_angstrom": [10.5, 10.5, 30.0], "elements": "Si Si O O O O Si Si O Si Si Si O O Si O O O O O Si Si Si O Si Si O O Si Si O Si O O O O O Si Si O O O O O O O O O O O Si O Si O O O Si O O O Si O O O O O O O O Si Si O O O O O Hf Hf Hf O O O Hf O O O O O Hf O Hf O Hf O O O O Hf O O Hf O Hf Hf Hf O O Hf Hf O Hf O O O O O Hf O O O O O Hf Hf Hf O Hf O Hf O O O O O O Hf O O O O O Hf O Hf Sc O O Sc O O O Sc O O W O O O O O W O O O Sc O O W W O", "tags": "11101110100010000010101010011111000100001110011001001010010111100110010111211111121212222121212112221222111211222212111221212112221111222222112111111111111111111111111111", "positions_angstrom": [[4.652, 7.797, 16.948], [8.285, 0.853, 9.383], [2.292, 5.766, 9.794], [2.651, 1.291, 7.418], [1.824, 9.221, 13.515], [10.068, 8.308, 10.975], [2.936, 10.032, 12.741], [8.625, 1.405, 6.308], [1.18, 3.544, 10.641], [2.862, 2.906, 7.348], [1.826, 6.92, 8.701], [10.411, 3.842, 6.258], [5.195, 1.711, 12.342], [6.499, 3.457, 7.582], [7.624, 4.631, 7.626], [4.256, 3.054, 6.427], [7.015, 5.874, 6.802], [8.949, 10.359, 5.886], [2.704, 1.137, 12.375], [7.37, 8.236, 5.76], [10.393, 9.897, 11.055], [3.783, 0.12, 7.455], [2.588, 4.205, 10.158], [3.461, 9.398, 6.424], [9.693, 6.975, 11.808], [7.291, 8.768, 8.966], [8.755, 1.414, 7.951], [7.748, 2.135, 13.183], [0.291, 4.292, 11.757], [7.95, 2.893, 11.773], [0.215, 5.816, 11.309], [7.16, 5.431, 10.637], [2.096, 7.242, 5.555], [6.136, 8.044, 8.076], [7.091, 1.838, 5.822], [3.536, 2.966, 13.984], [9.135, 4.276, 7.171], [0.604, 6.722, 6.042], [6.324, 7.329, 6.612], [3.176, 3.6, 8.807], [5.414, 7.819, 18.432], [9.983, -0.001, 12.477], [7.888, 1.957, 10.47], [7.843, 4.937, 9.189], [9.776, 2.42, 5.676], [7.308, 8.292, 10.462], [1.699, 8.315, 9.43], [1.421, 3.504, 6.841], [3.222, 7.095, 7.878], [9.434, 3.52, 11.933], [3.409, 7.758, 6.4], [8.639, 8.682, 8.007], [5.625, 0.466, 13.321], [4.869, 7.239, 5.891], [3.57, 9.161, 11.367], [10.0, 7.893, 5.777], [8.78, 8.806, 6.358], [1.454, 10.325, 10.696], [7.026, 10.352, 9.214], [6.9, 4.081, 11.516], [3.732, 2.398, 12.424], [5.998, 1.08, 14.798], [3.56, 3.635, 11.382], [5.224, 0.85, 7.231], [3.758, 9.966, 8.916], [1.06, 4.317, 13.248], [5.766, 6.254, 10.69], [0.204, 5.249, 5.422], [0.657, 6.54, 7.66], [2.648, 9.47, 10.016], [5.748, 2.313, 6.71], [9.59, 10.579, 9.864], [0.261, 5.958, 20.649], [8.209, 3.996, 19.545], [7.183, 2.416, 24.268], [5.563, 0.576, 18.7], [7.091, 9.354, 19.128], [7.052, 5.617, 19.248], [4.172, 7.669, 20.132], [5.162, 9.003, 16.066], [1.081, 0.368, 18.786], [1.933, 5.921, 24.262], [9.909, 7.714, 19.912], [9.624, 2.419, 24.211], [7.752, 0.522, 20.059], [7.185, 5.915, 24.263], [1.926, 9.42, 24.265], [9.578, 7.672, 22.254], [8.329, 7.668, 23.841], [9.186, 9.363, 18.671], [5.742, 9.416, 22.74], [1.164, 4.335, 18.508], [8.33, 0.665, 23.843], [8.925, 4.299, 15.704], [6.856, 4.163, 22.451], [8.118, 6.927, 15.201], [5.595, 9.278, 20.632], [3.076, 0.667, 23.841], [4.328, 0.666, 22.256], [6.858, 0.664, 22.455], [9.81, 0.635, 20.023], [4.329, 7.665, 22.254], [3.076, 7.669, 23.838], [3.079, 4.168, 23.842], [7.086, 2.252, 18.915], [6.545, 2.249, 16.994], [0.172, 2.403, 20.598], [0.493, 5.921, 22.735], [5.454, 0.388, 16.626], [5.527, 6.0, 20.625], [5.743, 5.915, 22.74], [6.857, 7.668, 22.453], [4.328, 4.167, 22.258], [9.58, 0.667, 22.255], [0.16, 9.407, 20.719], [9.625, 5.92, 24.208], [1.484, 6.115, 17.739], [5.661, 2.339, 20.626], [9.215, 9.413, 15.108], [1.606, 7.672, 22.446], [1.608, 0.671, 22.449], [3.19, 9.428, 19.683], [5.742, 2.413, 22.741], [4.18, 4.156, 20.078], [0.49, 9.421, 22.736], [9.066, 1.635, 18.296], [4.202, 0.777, 20.17], [9.621, 9.421, 24.21], [0.493, 2.42, 22.738], [1.931, 2.42, 24.266], [7.38, 5.875, 17.379], [4.981, 6.393, 16.189], [9.782, 6.111, 18.31], [7.852, 7.48, 19.797], [4.367, 9.416, 24.208], [8.33, 4.165, 23.838], [4.373, 2.416, 24.214], [4.375, 5.92, 24.214], [7.178, 9.417, 24.273], [1.607, 4.17, 22.451], [3.217, 5.952, 19.464], [-0.256, 4.203, 19.825], [9.579, 4.166, 22.252], [9.251, 0.013, 16.79], [8.52, 0.203, 13.688], [4.309, 10.057, 13.608], [3.048, 7.82, 17.25], [7.462, 2.795, 15.181], [7.266, 10.036, 17.186], [5.687, 4.127, 18.809], [3.223, 2.436, 19.829], [5.79, 8.011, 11.562], [2.314, 5.05, 16.08], [8.264, 6.263, 11.52], [8.939, 5.959, 16.344], [0.227, 6.712, 16.105], [1.126, 7.978, 18.703], [3.383, 0.096, 17.258], [1.265, 2.626, 15.444], [9.986, 7.252, 13.345], [5.256, 5.874, 14.441], [8.807, 1.379, 15.446], [3.653, 5.517, 13.856], [0.83, 9.613, 16.527], [0.353, 8.377, 14.619], [6.215, 4.394, 14.492], [6.771, 9.989, 12.772], [2.095, 3.9, 14.696], [1.989, 9.617, 17.93], [5.879, 7.154, 13.404]]}, "run_times": ["melt and quench of 2 cells with the learned potential PET-MAD, 64 runs (170 atoms): 4,254 to 5,451 s each on 4 vCPUs (AMD EPYC).", "r²SCAN relaxation, 128 runs (170 atoms): 150 to 1,060 s each on 16 vCPUs (AMD EPYC, Intel Xeon).", "HSE06 single point, 4 runs (170 atoms): 448 to 1,343 s each on 16 vCPUs (AMD EPYC, Intel Xeon)."]}